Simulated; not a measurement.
{"formula": "CaPdO3", "space_group": "R-3", "property": "electric field gradients and quadrupole couplings", "method": {"name": "r²SCAN", "program": "dft", "known_error": "In our tests on 74 crystals, 83 quadrupole couplings of various elements lay typically 10% from the measured ones, and within 25% four times in five, though small ones can be far off."}, "notes": ["The gradients are for atoms at rest. Vzz is the tensor's principal value of largest size. A coupling is the size of eQVzz/h, for the isotope's tabulated quadrupole moment Q (Stone, IAEA, INDC(NDS)-0833, 2021).", "The remaining notes are on the crystal's structure and ground state.", "In our tests on compounds of Rh, Ir, Pd, Pt or Au with oxygen or a halogen, the gap in r²SCAN was typically 30 to 50% narrower than HSE06's, which may itself be too wide."], "structure": {"cell": {"a": 5.376, "c": 15.023}, "sites": [["Ca", "6c", 0, 0, 0.1368], ["Pd", "6c", 0, 0, 0.3383], ["O", "18f", 0.0165, 0.3818, 0.9267]], "relaxed_in": "r²SCAN", "starting_structure": "a calculated one from the Open Quantum Materials Database"}, "values": {"sites": {"Ca": {"Vzz_1e21_V_per_m2": 0.111, "asymmetry": 0.0, "isotope": "43Ca", "quadrupole_coupling_size_MHz": 0.11, "highest_NQR_line_MHz": 0.024}, "Pd": {"Vzz_1e21_V_per_m2": null}, "O": {"Vzz_1e21_V_per_m2": -13.2, "asymmetry": 0.54, "Vzz_axis": "at 84° to its shortest bond (to Pd)", "isotope": "17O", "quadrupole_coupling_size_MHz": 8.15, "highest_NQR_line_MHz": 2.33}}}, "ground_state": {"method": "r²SCAN", "program": "dft", "energy_above_hull_meV_per_atom": 70, "magnetic_order": "none"}, "notes_on_the_results": {"notes": ["In 10²¹ V/m², Vzz comes out as +0.95 (asymmetry 0.00) at Pd. That isn't given as a value, since it's what is left of large parts that cancel, on which our codes have disagreed.", "By Löwdin's projections, O's p orbital along the axis of Vzz holds 1.85 electrons, and the two across it 1.53 each on average. These counts move charge from anions to cations, so they compare only between sites with like neighbours, and to about 0.03 electron. In our tests such counts followed large changes of a gradient, but not always those of about 10%.", "The remaining notes are on the crystal's structure and ground state.", "The crystal lies 70 meV per atom above another structure of this formula, one built by analogy with a form of CaRhO₃, in space group P2_1/m."]}, "run_times": {"this_property": ["r²SCAN single point with electric field gradients (10 atoms, 7×7×7 k-mesh): 13 s on 4 vCPUs (Intel Xeon).", "r²SCAN single point (10 atoms, 7×7×7 k-mesh): 18 s on 4 vCPUs (Intel Xeon).", "Together these used 2.1 vCPU-minutes."]}}